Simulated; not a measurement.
{"formula": "CaAg2SiSe4", "space_group": "I222", "property": "orbital make-up of the electronic states", "method": {"name": "r²SCAN+rVV10, with Löwdin's projections of the states", "program": "our DFT code", "known_error": "In our tests on 61 crystals, our DFT code and VASP agreed within 0.05 eV on a centre and 1 point on a share nine times in ten, but another choice of orbitals often changes a share by 10 to 60% of itself, and typically moves a centre by 0.1 eV, or by 0.3 for an early metal's d and 0.7 for a metal's p."}, "notes": ["Our DFT code projects the states on free atoms' orbitals, made orthogonal by Löwdin's method, and our own script averages over energy, so counts and shares are approximate.", "A shell's centre is the mean energy of the middle 80% of its filled states, over all its element's atoms, and its marks are the means around their 10% and 90% points. Its count includes its share of the bonds, so a formally empty shell has one too.", "Energies are from the valence-band top, and states are counted down to −12 eV, or −17 for Si 3p and Se 4p. A shell may have gaps between its marks, so its centre is a mean and needn't be a level. Weight in a distant band can pull a mark far out, and the centre too.", "The shares of the highest filled and the lowest empty state are means over any states that are degenerate with them. Those within 0.3 eV can differ, since a flatter band nearby can outweigh that state.", "The empty d shell of Ca is projected on for the shares, and not for the counts.", "The d shell of Ca is wide enough to take in part of the neighbours' states, so its weight in the filled states can be too high.", "These states are calculated without spin–orbit coupling, which would split Se 4p.", "The remaining notes are on the crystal's structure and ground state.", "r²SCAN+rVV10 puts Cu's and Ag's filled d levels too high, so such a compound's gap is typically 0.6 to 1.1 eV too narrow, and can close."], "caution": "Some of these results are doubtful; see the notes after them.", "values": {"filled_shells": {"Ag 4d": {"electrons_per_atom": 9.8, "centre_eV": -4.71, "lower_mark_eV": -5.8, "upper_mark_eV": -3.2}, "Si 3p": {"electrons_per_atom": 2.3, "centre_eV": null, "lower_mark_eV": null, "upper_mark_eV": -3.7}, "Se 4p": {"electrons_per_atom": 4.8, "centre_eV": -4.06, "lower_mark_eV": -6.7, "upper_mark_eV": -2.0}}, "shares_within_0.3_eV_of_the_valence_band_top_percent": {"Se 4p": 71, "Ag 4d": 24, "Si 3p": 1, "the rest": 3}, "shares_within_0.3_eV_of_the_conduction_band_bottom_percent": {"Se 4p": 15, "Ag 4d": 5, "Ca 3d": 2, "the rest": 77}, "shares_of_the_highest_filled_state_percent": {"Se 4p": 74, "Ag 4d": 24, "the rest": 1}, "shares_of_the_lowest_empty_state_percent": {"Se 4p": 11, "Ag 4d": 5, "Ca 3d": 1, "the rest": 82}}, "structure": {"cell": {"a": 7.099, "b": 7.331, "c": 7.322}, "sites": [["Ag", "4g", 0, 0.2983, 0], ["Ca", "2b", 0.5, 0, 0], ["Si", "2c", 0, 0, 0.5], ["Se", "8k", 0.1851, 0.1773, 0.318]], "relaxed_in": "r²SCAN+rVV10", "starting_structure": "a calculated one, made by putting other elements into a structure from the Materials Project or the Crystallography Open Database and relaxing it with the learned potential PET-OMat"}, "ground_state": {"method": "r²SCAN+rVV10", "program": "our DFT code", "energy_above_hull_meV_per_atom": 42, "magnetic_order": "none"}, "notes_on_the_results": {"notes": ["Part of Si 3p lies far down, among the s bands, which pull its lower mark down to −14.3 eV, and can pull its centre too, which comes out at −7.68 eV, so neither is given as a value.", "The rest of the states lies in shells that aren't named, such as most elements' outer s, or in no orbital, as between the atoms. At the conduction-band bottom it is so large that the named shells are a poor description. Most metals' empty p shells aren't projected on, so their neighbours' counts and shares take in part of that weight."]}, "run_times": {"this_property": ["Our DFT code, r²SCAN+rVV10 single point with density of states, 2 runs (8 atoms, 6×6×6 k-mesh, 11×11×11 k-mesh for the density of states): 27 to 37 s each on 16 vCPUs (AMD EPYC).", "Of these, the runs added for the analysis of the shells (methods run: r²SCAN+rVV10) used 9.9 vCPU-minutes.", "Of these, the runs added for the analysis of the band edges (methods run: r²SCAN+rVV10) used 7.2 vCPU-minutes.", "A calculation may also rest on runs that weren't added for it."]}}